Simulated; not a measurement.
{"formula": "Sr2NiMoO6", "space_group": "I4/m", "property": "pair of antisites", "of": {"defect": "Mo and Ni on each other's sites", "charge": 0}, "method": {"name": "r²SCAN+U (U = 2.4 eV on Ni and 2.7 eV on Mo) supercell, relaxed in a fixed cell", "program": "dft", "known_error": "It wasn't checked against measurement; in our tests larger cells changed it by up to 0.52 eV, and may change it by more where the two atoms aren't neighbours or leave their sites."}, "notes": ["Two nearby atoms of unlike elements, from among Mo, Ni and Sr, were exchanged in an antiferromagnetic supercell of 80 atoms that repeats every 11.1 Å, and all atoms were relaxed in the fixed cell.", "Only the neutral defect was calculated, though in a crystal with a gap a charged one may cost less.", "The remaining notes are on the crystal's structure and ground state.", "In our tests on oxides of divalent Mn or Ni, the gap in r²SCAN with a U was mostly too narrow, by up to 1.8 eV.", "r²SCAN+U can choose the wrong magnetic order, or give one to a crystal that really has none."], "caution": "Some of these results are doubtful; see the notes after them.", "values": {"energy_to_exchange_two_nearby_atoms_eV": 2.66}, "structure": {"cell": {"a": 5.541, "c": 7.947}, "sites": [["Sr", "4d", 0, 0.5, 0.25], ["Ni", "2a", 0, 0, 0], ["Mo", "2b", 0, 0, 0.5], ["O", "4e", 0, 0, 0.2589], ["O", "8h", 0.2229, 0.2948, 0]], "relaxed_in": "r²SCAN+U (U = 2.4 eV on Ni and 2.7 eV on Mo)", "starting_structure": "a measured one from the Crystallography Open Database"}, "ground_state": {"method": "r²SCAN+U", "program": "dft", "energy_above_hull_meV_per_atom": 0, "magnetic_order": "antiferromagnetic"}, "notes_on_the_results": {"notes": ["The cheapest pair is Mo–Ni (3.97 Å), whose exchange takes 2.66 eV.", "The mean distance to the atoms that were nearest to each site goes from 1.91 to 1.98 Å with Ni on Mo's site (6 O, which end at 1.91 to 2.17 Å) and from 2.05 to 1.96 Å with Mo on Ni's site (6 O, which end at 1.82 to 2.01 Å).", "The exchanged atoms' moments: Ni −1.0 μB, against −1.7 on its own site; Mo +0.4 μB, against +0.0 on its own site. Each is counted in a sphere whose size follows the atom's shortest bond, so part of a change can come from that. It has a net moment of 2.00 μB. The crystal's gap in r²SCAN+U is 2.58 eV, and the swap leaves 7.0 electrons in it, about 0.4 eV above the valence band (from 0.3 to 0.7 eV in this cell), and 1.0 electrons in it, about 1.1 eV above the valence band, and 1.0 empty states in it, about 2.1 eV above the valence band. Further empty levels lie down to about 0.1 eV under the conduction band, and further filled levels lie up to about 0.3 eV above the valence band.", "With a U, electrons can settle in several states. Those beside the swap weren't fully searched, and no start moved an electron between atoms, so a lower state may have been missed.", "One Sr lies 6.5 Å away, about as far as the supercell reaches, yet its bond to one O, which is 4.2 Å from the defect, goes from 3.00 to 2.80 Å. So the distortion may be that of the defect and its copies together, and a lone one's may differ. A learned potential (PET-OMat) gave DFT its first guesses, and found no other low minimum by pushing the atoms around this pair, leaving aside any in which it goes back. Also relaxed: Mo–Ni (3.92 Å), 0.07 eV higher; Ni–Sr (3.41 Å), 1.33 eV higher. A further pair was relaxed only with that potential, which puts Mo–Sr (3.41 Å) higher, though it can misrank them."]}, "run_times": {"this_property": ["The learned potential PET-OMat, relaxations of a supercell with an antisite pair (80 atoms, 4 defect positions): 73 s on 16 vCPUs (AMD EPYC).", "r²SCAN+U relaxation in a fixed cell, 5 runs (80 atoms, 2×2×2 k-mesh, spin-polarised): from 87 s (6 steps) to 2.2 min (7 steps) on 16 vCPUs (AMD EPYC), summing to 8.5 min.", "r²SCAN+U single point, 14 runs (spin-polarised): from 8 s (20 atoms, 32 k-points) to 2.2 min (80 atoms, 16 k-points) on 16 vCPUs (AMD EPYC), summing to 12 min.", "Together these used 5.9 vCPU-hours.", "Its runs, timed or not, include those on the perfect crystal."]}}